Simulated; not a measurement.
{"formula": "Nb2O5", "space_group": "C2/m", "property": "phonon spectrum", "method": {"name": "harmonic phonons by finite displacements in r²SCAN", "program": "Our DFT code for the forces and phonopy 4.13 for the interpolation, with our own scripts for the force constants and sums", "known_error": "In our tests of r²SCAN, 11 of 136 crystals with a measured structure had an imaginary mode, and in 7 crystals whose lowest mode was at 20i to 73i cm⁻¹, VASP's lay within 9 cm⁻¹ of it."}, "notes": ["The force constants are from frozen waves at 6 distinct wavevectors, on a superlattice that is at least 7 Å across. One 10.5 Å across wasn't run, since it might have passed our limits on one calculation's memory, time or number of runs.", "The LO–TO splitting is from Born charges and ε∞ found by perturbation theory in our DFT code with r²SCAN.", "The optical frequencies at Γ are without the shift of the longitudinal modes.", "The zone's boundary is listed only where a wave doubles the cell.", "The dispersion's lines are in the reciprocal axes of the conventional cell, and run from Γ up to the wave that doubles the primitive cell. A point with * is interpolated, which is least sure for the lowest branches, and can make a real mode imaginary. At ζ = 0 the longitudinal modes have their shift for that direction. On a superlattice under 10 Å across, a low mode with * can be off by half or more, as one was in our test of HfVGe. Only the lowest and the highest modes are listed, and … stands for the rest.", "A negative frequency is an imaginary one.", "Wavevectors q are in the reciprocal axes of the conventional cell.", "The remaining notes are on the crystal's structure and ground state.", "The gap in r²SCAN is typically 20 to 30% too narrow, by our tests."], "caution": "Some of these results are doubtful; see the notes after them.", "values": {"has_imaginary_modes": true, "most_imaginary_frequency_cm-1": -83, "most_imaginary_at": "q = (0, 0, 1/2)", "highest_frequency_cm-1": 1020, "optical_frequencies_at_gamma_cm-1": [-83, -82, -74, -72, 55, 56, 56, 63, 67, 68, 72, 73, 80, 89, 94, 98, 106, 111, 112, 113, 118, 121, 124, 125, 133, 139, 143, 148, 150, 152, 154, 156, 162, 164, 172, 175, 177, 179, 185, 187, 189, 193, 202, 203, 204, 205, 206, 208, 212, 215, 216, 219, 220, 228, 233, 236, 239, 242, 247, 248, 248, 250, 252, 257, 258, 258, 260, 261, 263, 264, 265, 265, 266, 267, 268, 269, 272, 272, 273, 275, 276, 276, 276, 277, 280, 282, 289, 290, 292, 292, 293, 297, 299, 303, 310, 313, 319, 322, 333, 336, 336, 343, 352, 357, 361, 369, 370, 377, 387, 408, 415, 417, 430, 433, 434, 446, 447, 449, 450, 453, 457, 458, 463, 464, 469, 471, 473, 477, 477, 484, 484, 495, 496, 499, 541, 541, 554, 601, 601, 610, 655, 662, 662, 662, 677, 683, 734, 755, 761, 786, 789, 801, 821, 887, 891, 921, 937, 962, 996, 997, 1000, 1002, 1012, 1015, 1016], "highest_longitudinal_frequency_at_gamma_cm-1": 1017, "frequencies_at_zone_boundary_cm-1": {"q = (0, 0, 1/2)": [-83, -82, -74, -72, 33, 35, 35, 38, 58, 65, 67, 68, 68, 72, 80, 81, 82, 90, 104, 106, 110, 111, 112, 114, 119, 121, 121, 132, 141, 144, 145, 148, 154, 156, 158, 158, 167, 171, 172, 178, 179, 189, 191, 192, 195, 195, 198, 204, 206, 206, 210, 211, 220, 220, 223, 228, 230, 234, 238, 242, 242, 245, 246, 250, 253, 254, 256, 260, 260, 260, 262, 262, 263, 265, 265, 266, 267, 269, 271, 271, 272, 275, 275, 275, 276, 276, 278, 279, 281, 286, 289, 289, 293, 293, 299, 305, 306, 315, 317, 326, 331, 336, 336, 348, 355, 358, 363, 368, 369, 375, 381, 388, 406, 414, 417, 429, 434, 436, 446, 446, 448, 449, 453, 458, 463, 463, 464, 469, 471, 472, 477, 478, 481, 496, 498, 499, 517, 541, 541, 554, 601, 601, 610, 652, 662, 662, 665, 677, 685, 737, 764, 774, 786, 788, 808, 887, 906, 920, 928, 962, 985, 994, 1001, 1002, 1010, 1010, 1013, 1017], "q = (1, 0, 0)": [-82, -80, -74, -73, 45, 49, 57, 62, 64, 71, 71, 73, 76, 79, 80, 84, 97, 97, 102, 104, 106, 108, 110, 114, 114, 119, 121, 124, 134, 146, 146, 148, 148, 148, 153, 156, 160, 162, 169, 175, 178, 184, 189, 193, 198, 201, 204, 206, 207, 207, 213, 220, 220, 228, 229, 230, 234, 236, 240, 245, 247, 247, 249, 251, 251, 255, 257, 258, 258, 259, 260, 261, 263, 264, 264, 266, 267, 268, 268, 271, 273, 273, 275, 276, 277, 278, 279, 284, 285, 287, 290, 291, 293, 298, 298, 300, 306, 313, 322, 324, 332, 338, 343, 346, 347, 352, 356, 360, 373, 378, 380, 393, 396, 408, 411, 430, 431, 434, 444, 446, 446, 450, 453, 459, 463, 464, 465, 469, 469, 473, 476, 477, 478, 494, 496, 499, 527, 540, 542, 555, 601, 601, 610, 662, 662, 663, 667, 685, 692, 747, 751, 783, 788, 797, 845, 856, 903, 922, 923, 956, 989, 994, 1002, 1003, 1006, 1006, 1013, 1019], "q = (1, 0, 1/2)": [-81, -81, -74, -73, 37, 40, 42, 43, 68, 72, 74, 75, 77, 81, 86, 93, 94, 97, 98, 99, 108, 110, 113, 114, 114, 121, 123, 124, 134, 140, 140, 150, 156, 157, 157, 158, 159, 163, 167, 170, 184, 184, 194, 195, 195, 196, 204, 204, 206, 209, 212, 219, 221, 223, 224, 225, 231, 233, 239, 242, 243, 244, 246, 255, 256, 256, 257, 257, 260, 260, 261, 261, 264, 265, 266, 266, 269, 269, 269, 271, 272, 273, 275, 275, 276, 278, 281, 285, 288, 290, 291, 292, 295, 298, 299, 303, 308, 313, 317, 320, 332, 333, 339, 342, 346, 355, 360, 366, 366, 370, 386, 392, 402, 411, 418, 431, 434, 434, 444, 446, 447, 453, 453, 453, 461, 463, 464, 469, 469, 471, 477, 478, 484, 495, 496, 499, 523, 540, 542, 555, 601, 601, 610, 658, 662, 662, 673, 682, 695, 744, 750, 777, 786, 791, 856, 861, 891, 918, 938, 951, 986, 995, 1000, 1003, 1005, 1007, 1011, 1020], "q = (1/2, 1/2, 0)": [60, 63, 65, 75, 76, 79, 82, 83, 89, 91, 99, 100, 109, 111, 118, 122, 127, 130, 137, 139, 144, 145, 147, 148, 150, 156, 157, 157, 165, 167, 170, 171, 185, 186, 188, 191, 192, 193, 198, 199, 201, 202, 206, 210, 213, 216, 218, 218, 224, 227, 227, 229, 231, 237, 242, 247, 253, 254, 257, 264, 265, 269, 280, 281, 291, 293, 296, 303, 304, 305, 307, 308, 311, 314, 314, 318, 321, 322, 324, 325, 328, 332, 336, 336, 338, 342, 343, 345, 347, 348, 352, 355, 358, 359, 360, 363, 364, 369, 371, 373, 375, 375, 377, 378, 383, 385, 388, 388, 391, 391, 394, 396, 397, 398, 399, 400, 404, 408, 409, 409, 411, 414, 428, 435, 449, 452, 456, 460, 525, 528, 530, 549, 550, 581, 592, 596, 616, 643, 671, 672, 681, 683, 691, 692, 732, 733, 735, 735, 768, 773, 779, 781, 846, 850, 858, 875, 902, 909, 926, 928, 945, 948, 957, 961, 985, 1001, 1005, 1019], "q = (1/2, 1/2, 1/2)": [60, 63, 65, 75, 77, 82, 82, 84, 89, 94, 98, 98, 103, 112, 119, 123, 125, 130, 139, 139, 143, 144, 147, 150, 152, 156, 157, 160, 164, 165, 168, 174, 182, 183, 189, 190, 194, 196, 197, 200, 201, 204, 209, 210, 212, 212, 216, 218, 222, 223, 227, 229, 231, 242, 244, 250, 251, 253, 263, 263, 266, 267, 280, 281, 290, 293, 297, 303, 304, 306, 308, 308, 309, 312, 312, 313, 321, 322, 325, 326, 328, 334, 334, 336, 339, 341, 345, 347, 347, 349, 351, 352, 356, 357, 363, 364, 365, 367, 370, 371, 375, 376, 378, 378, 385, 385, 385, 390, 391, 392, 393, 396, 397, 398, 399, 400, 403, 408, 408, 409, 412, 414, 428, 435, 449, 452, 456, 460, 525, 529, 530, 549, 550, 581, 592, 596, 616, 643, 671, 672, 682, 683, 692, 692, 732, 732, 735, 735, 768, 771, 779, 782, 842, 852, 866, 870, 900, 908, 924, 934, 944, 946, 958, 961, 985, 1001, 1005, 1019]}, "dispersion_cm-1": {"(ζ, 0, 0)": {"ζ = 0": [-83, -82, -74, -72, 0, 0, 0, 55, 56, 56, 63, 67, 68, 72, 73, 80, 89, "…", 1000, 1004, 1012, 1015, 1017], "ζ = 1/6*": [-83, -82, -74, -72, 8, 12, 18, 55, 56, 59, 64, 67, 68, 72, 74, "…", 1000, 1004, 1012, 1014, 1017], "ζ = 1/2*": [-82, -81, -74, -72, 24, 35, 52, 58, 59, 64, 65, 68, 70, 76, 80, "…", 1002, 1005, 1011, 1012, 1018], "ζ = 1": [-82, -80, -74, -73, 45, 49, 57, 62, 64, 71, 71, 73, 76, 79, 80, "…", 1003, 1006, 1006, 1013, 1019]}, "(0, ζ, 0)": {"ζ = 0": [-83, -77, -72, 0, 0, 0, 54, 55, 56, 58, 63, 68, 68, 72, 73, 80, 89, "…", 1000, 1002, 1012, 1015, 1016], "ζ = 1/2*": [61, 63, 63, 75, 77, 79, 82, 83, 89, 91, 99, 99, 109, 111, 119, 122, "…", 961, 985, 1001, 1005, 1019], "ζ = 1": [-82, -81, -74, -73, 45, 49, 57, 62, 64, 71, 71, 73, 76, 79, 80, 84, "…", 1003, 1006, 1006, 1013, 1019]}, "(0, 0, ζ)": {"ζ = 0": [-83, -82, -74, -72, 0, 0, 0, 55, 56, 56, 63, 67, 68, 72, 73, 80, 89, "…", 1002, 1004, 1012, 1015, 1016], "ζ = 1/4*": [-83, -82, -74, -72, 18, 19, 46, 47, 50, 54, 64, 66, 67, 72, 79, "…", 1003, 1006, 1012, 1013, 1017], "ζ = 11/24*": [-83, -82, -74, -72, 32, 33, 37, 39, 57, 65, 67, 68, 69, 72, 80, "…", 1002, 1009, 1010, 1013, 1017], "ζ = 1/2": [-83, -82, -74, -72, 33, 35, 35, 38, 58, 65, 67, 68, 69, 72, 80, "…", 1002, 1009, 1010, 1013, 1017]}}, "density_of_states": {"bin_width_cm-1": 100, "percent_of_modes": [7, 18, 22, 21, 9, 5, 5, 4, 2, 5, 1], "percent_imaginary": 0.3}, "mean_frequency_cm-1": null, "zero_point_energy_meV_per_atom": null, "vibrational_entropy_J_per_K_mol_atoms": null, "isochoric_heat_capacity_J_per_K_mol_atoms": null}, "measured": ["Measured on Nb2O5 (H, P2/m): highest zone-centre phonon 995 cm⁻¹ (298 K)."], "structure": {"cell": {"a": 28.752, "b": 3.8, "c": 17.712, "beta": 125.08}, "sites": [["Nb", "4i", 0.0203, 0, 0.3707], ["Nb", "4i", 0.0613, 0, 0.1015], ["Nb", "4i", 0.0751, 0, 0.9024], ["Nb", "4i", 0.1122, 0, 0.6332], ["Nb", "4i", 0.1548, 0, 0.3714], ["Nb", "4i", 0.2079, 0, 0.9021], ["Nb", "4i", 0.2476, 0, 0.6325], ["Nb", "4i", 0.3417, 0, 0.8994], ["O", "4i", 0.015, 0, 0.9403], ["O", "4i", 0.0246, 0, 0.7828], ["O", "4i", 0.0522, 0, 0.6481], ["O", "4i", 0.0652, 0, 0.5004], ["O", "4i", 0.0919, 0, 0.3687], ["O", "4i", 0.102, 0, 0.2238], ["O", "4i", 0.1298, 0, 0.0742], ["O", "4i", 0.1447, 0, 0.9132], ["O", "4i", 0.1689, 0, 0.7802], ["O", "4i", 0.1875, 0, 0.6371], ["O", "4i", 0.2082, 0, 0.5012], ["O", "4i", 0.23, 0, 0.3581], ["O", "4i", 0.2734, 0, 0.0615], ["O", "4i", 0.2855, 0, 0.9148], ["O", "4i", 0.3041, 0, 0.7764], ["O", "4i", 0.3311, 0, 0.6404], ["O", "4i", 0.3764, 0, 0.3557], ["O", "4i", 0.4114, 0, 0.0551], ["O", "4i", 0.4255, 0, 0.9113], ["O", "4i", 0.4808, 0, 0.6472]], "relaxed_in": "r²SCAN", "starting_structure": "a calculated one from the Materials Project"}, "ground_state": {"method": "r²SCAN", "program": "our DFT code", "energy_above_hull_meV_per_atom": 0, "magnetic_order": "none"}, "notes_on_the_results": {"notes": ["There are imaginary modes at 4 of the 6 wavevectors that were calculated. The lowest calculated mode is 83i cm⁻¹ at q = (0, 0, 1/2). It has 89% of its kinetic energy on Nb and 11% on O, and moves the atoms mostly along b. Nb moves furthest. So the crystal would distort at 0 K, unless zero-point motion prevents it. Heat can make such a structure stable, which harmonic phonons can't show.", "The sums over the modes don't count as values, since they need every mode to be real. With every imaginary mode, which is 0.3% of all, taken as a real one of the same size, the sums over the zone give a mean frequency of 375 cm⁻¹, a zero-point energy of 69.7 meV per atom, and at 298 K an entropy of 19.3 and a heat capacity of 18.8 J/(K·mol of atoms)."]}, "run_times": {"this_property": ["Our DFT code, r²SCAN single point, 449 runs: from 37 s (56 atoms, 40 k-points) to 4.2 min (112 atoms, 20 k-points) on 16 vCPUs, summing to 13 h.", "Our DFT code, r²SCAN DFPT permittivity and Born charges with their ground state (56 atoms, 40 k-points, further k-points of its own for the field's response): 1.8 min on 16 vCPUs (AMD EPYC).", "phonopy, phonon spectrum and thermal properties from given force constants (56 atoms): 47 s on 4 vCPUs (AMD EPYC).", "phonopy, phonon density of states from given force constants (56 atoms): 17 s on 4 vCPUs (AMD EPYC).", "phonopy, phonon dispersion from given force constants (56 atoms): 3 s on 4 vCPUs (AMD EPYC).", "Together these used 202 vCPU-hours."]}}